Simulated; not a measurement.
{"formula": "Y4ScAg3", "space_group": "Pmmm", "property": "magnetic moments under pressure", "method": {"name": "r²SCAN, from cells of slightly less and more volume with the shape and atoms relaxed, at 0 K", "program": "dft", "known_error": "In our tests of r²SCAN on three strongly magnetic metals, the net moment's fall with pressure was within 12% of the measured one in two of them, but three times too small in YFe₂, and in 29 crystals whose d ln m/d ln V was 1 or more, another meta-GGA found no magnetic order in half, and typically differed by a factor of two in the rest."}, "caution": "The crystal's structure or ground state is in some doubt; see the notes after the results.", "values": {"log_moment_slope_with_log_volume": 5.11, "hydrostatic_bulk_modulus_GPa": 61.4}, "structure": {"cell": {"a": 3.687, "b": 5.167, "c": 10.473}, "sites": [["Y", "1a", 0, 0, 0], ["Y", "1c", 0, 0, 0.5], ["Y", "2r", 0, 0.5, 0.2629], ["Sc", "1f", 0.5, 0.5, 0], ["Ag", "1h", 0.5, 0.5, 0.5], ["Ag", "2s", 0.5, 0, 0.2381]], "relaxed_in": "r²SCAN", "starting_structure": "a calculated one from the Alexandria database"}, "ground_state": {"method": "r²SCAN", "program": "dft", "energy_above_hull_meV_per_atom": 75, "magnetic_order": "ferromagnetic", "kind_of_order_is_decided_in_this_method": false}, "notes_on_the_results": {"notes": ["With 2% less and more volume (steps of 0.02 in ln V), and the shape and atoms relaxed, in the same magnetic order, the pressure changes by +1.28 and −1.18 GPa, which is a bulk modulus of 61.4 GPa. Each 1% of volume changes a by 0.35%, b by 0.34% and c by 0.31%.", "The integral of the spin density's size, which is 0.08 μB per atom, changes by −10.16% when squeezed and by +10.29% when stretched, so d ln m/d ln V is 5.11. The net moment changes by 0.000 and −0.004 μB per formula unit.", "The remaining notes are on the crystal's structure and ground state.", "The magnetic order is undecided, since the lowest states are too close to rank with confidence. DFT often gives a metal weak moments that the real one lacks, so this one's may not be real."]}, "run_times": {"this_property": ["r²SCAN relaxation in a fixed cell, 6 runs (8 atoms, 440 k-points, spin-polarised): from 40 s (1 step) to 1.8 min (4 steps) on 16 vCPUs (Intel Xeon), summing to 8.2 min."]}}